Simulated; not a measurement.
{"formula": "Sr2VN3", "space_group": "C2/c", "property": "surface energy and band edges", "of": {"face": "(0 1 0)", "termination": "2 Sr, with 2 N at 0.41 Å beneath it as cut"}, "method": {"name": "r²SCAN on a slab, with HSE06 for the band edges that are marked so", "program": "dft", "known_error": "In our tests on ten faces, ionisation energies were on average 0.4 eV off in HSE06 and 0.8 in r²SCAN, and up to 1.1 and 1.7 too low (MgO), and seven faces' affinities 0.3 and 0.4 eV off on average, and up to 0.9 and 1.2; the surface energy is untested."}, "notes": ["The band edges are the crystal's own, and leave out the face's states in the gap.", "The slab is bare and stoichiometric. A learned potential (PET-OMat) chose its cut and starting positions, from which r²SCAN relaxed it, with its middle held. A reconstruction may have been missed.", "The remaining notes are on the crystal's structure and ground state.", "The gap in r²SCAN is typically 20 to 30% too narrow, by our tests."], "caution": "Some of these results are doubtful; see the notes after them.", "structure": {"cell": {"a": 5.703, "b": 10.987, "c": 12.296, "beta": 90.75}, "sites": [["Sr", "8f", 0.2456, 0.1109, 0.4228], ["Sr", "8f", 0.2464, 0.1973, 0.8539], ["V", "8f", 0.2449, 0.4978, 0.3359], ["N", "4e", 0, 0.0237, 0.25], ["N", "4e", 0, 0.5516, 0.25], ["N", "8f", 0.2239, 0.3399, 0.3666], ["N", "8f", 0.2394, 0.0894, 0.0467]], "relaxed_in": "r²SCAN", "starting_structure": "a calculated one from the Materials Project", "slab": {"atoms": 72, "thickness_A": 16.5, "surface_cell": {"a": 5.7, "b": 12.3, "gamma": 89.3}}}, "values": {"surface_energy_J_per_m2": 0.73, "ionisation_energy_eV": 2.41, "electron_affinity_eV": 0.54, "ionisation_energy_hse06_eV": 2.71, "electron_affinity_hse06_eV": 0.18, "gap_at_face_eV": 1.54, "filled_surface_states_above_valence_top_eV": 0.12, "empty_surface_states_below_conduction_bottom_eV": 0.21, "tensile_surface_stress_averaged_over_directions_N_per_m": 1.4, "outer_atoms_move_out_from_slab_middle_A": {"Sr": -0.17}}, "ground_state": {"method": "r²SCAN", "program": "dft", "energy_above_hull_meV_per_atom": 0, "magnetic_order": "none"}, "notes_on_the_results": {"notes": ["The lowest of the face's empty states lies only 0.75 eV under the vacuum level, and so may reach well outside the face.", "The cut breaks 11.4 Sr–N (2.61 to 2.64 Å) bonds per nm², besides 5.7 Sr–N (3.34 Å) contacts, for the two new faces together."]}, "run_times": {"this_property": ["The learned potential PET-OMat, first guess at the structure, which DFT may not use (24 atoms): 17 s on 4 vCPUs (Intel Xeon).", "The learned potential PET-OMat, screening and relaxations of candidate slabs, 3 runs (at most 128 atoms): from 48 s (1 face) to 10 min (16 faces) on 16 vCPUs, summing to 13 min.", "r²SCAN relaxation in a fixed cell (48 atoms, 6 k-points, cell with vacuum, 6 steps): 63 s on 4 vCPUs (Intel Xeon 6975P-C).", "r²SCAN relaxation in a fixed cell, 5 runs (cell with vacuum): from 11 s (24 atoms, 9 k-points, 6 steps) to 2.9 min (96 atoms, 6 k-points, 8 steps) on 16 vCPUs (Intel Xeon), summing to 6.3 min.", "r²SCAN single point, 6 runs: from 10 s (24 atoms, 6 k-points, cell with vacuum) to 50 s (48 atoms, 8 k-points, cell with vacuum) on 4 vCPUs, summing to 2.7 min.", "r²SCAN single point, 6 runs (cell with vacuum): from 8 s (72 atoms, 3 k-points) to 2.0 min (96 atoms, 8 k-points) on 16 vCPUs, summing to 4.0 min.", "r²SCAN single point with band energies, 3 runs (cell with vacuum): from 46 s (72 atoms, 8 k-points, bands at 22 k-points) to 79 s (96 atoms, 8 k-points, bands at 22 k-points) on 16 vCPUs, summing to 3.0 min.", "r²SCAN single point with band energies, 2 runs (24 atoms, bands at 1 k-point): 10 s (24 k-points) and 12 s (30 k-points) on 4 vCPUs (AMD EPYC).", "HSE06 single point with band energies (24 atoms, 30 k-points, bands at 5 k-points): 19 s on 16 vCPUs (AMD EPYC).", "HSE06 single point, 3 runs (cell with vacuum): from 45 s (24 atoms, 6 k-points) to 2.5 min (72 atoms, 3 k-points) on 16 vCPUs (Intel Xeon), summing to 4.4 min.", "Together these used 8.7 vCPU-hours.", "These runs were for 3 cuts of its faces together."]}}